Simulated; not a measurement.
{"formula": "CdCr2S4", "space_group": "Fd-3m", "property": "sound speeds, the Debye temperature, and rough estimates of the thermal conductivity", "method": {"name": "Christoffel's equation for sound, starting from the crystal as relaxed in PBEsol", "program": "dft", "run_in": "PBEsol", "by_quantity": ["Debye temperature, longitudinal speed of sound, transverse speed of sound: PBEsol, from the elastic constants"], "in_general": "The elastic constants, from strained cells in the ground state's own method, give the speeds and the Debye temperature. Cahill's model gives the conductivity of a glass, and Slack's formula a rough one for the crystal, with no scattering calculated and the anharmonicity guessed from Poisson's ratio. In our test on 51 measured crystals, with r²SCAN's elastic constants, Slack's was typically off by a factor of 2.6, either way. The ground state's own program gives the stresses. Our own scripts fit the elastic constants to them, and apply the published formulas."}, "values": {"longitudinal_sound_speed_of_a_polycrystal_in_km/s": 5.56, "shear_sound_speed_of_a_polycrystal_in_km/s": 2.71, "Debye_mean_of_the_sound_speeds_in_km/s": 3.03, "highest_sound_speed_in_any_direction_in_km/s": 5.82, "lowest_sound_speed_in_any_direction_in_km/s": 2.24, "acoustic_impedance_of_a_polycrystal_in_MRayl": 24.4, "Debye_temperature_from_the_elastic_constants_in_K": 340, "least_lattice_thermal_conductivity_at_300_K_by_Cahill's_model_in_W/(m_K)": 0.78, "lattice_thermal_conductivity_at_300_K_by_Slack's_formula_in_W/(m_K)": 2.0}, "structure": {"origin_choice": 2, "cell": {"a": 10.15}, "sites": [["Cd", "8a", 0.125, 0.125, 0.125], ["Cr", "16d", 0.5, 0.5, 0.5], ["S", "32e", 0.266, 0.266, 0.266]], "relaxed_in": "PBEsol", "starting_structure": "a measured one from the Crystallography Open Database"}, "notes_on_the_results": {"notes": ["Sound, from the elastic constants by the DFT code's PBEsol: in a polycrystal 5.56 km/s lengthwise and 2.71 in shear, from a bulk modulus of 92.5 GPa, a shear modulus of 32.2 GPa and a density of 4.38 g/cm³. Its acoustic impedance is 24.4 MRayl.", "The three waves' speeds in km/s are 5.27, 3.08 and 3.08 along a. Over all directions they range from 2.24 to 5.82.", "Debye temperature: 340 K, from a mean speed of 3.03 km/s, which is over the single crystal's directions and weights the slowest waves most.", "Cahill's model gives 0.78 W/(m K) at 300 K for the conductivity that its lattice would have as a glass, which is roughly the least that it could have.", "Slack's formula gives 2 W/(m K) at 300 K, for 14 atoms in the primitive cell and a Grüneisen parameter of 2.08, which is only guessed from Poisson's ratio, 0.34. No scattering of phonons was calculated."]}, "run_times": {"this_calculation": ["PBEsol relaxation in a fixed cell for the elastic constants, 3 runs (14 atoms, 10×10×10 k-mesh, spin-polarised): from 34 s (2 steps) to 3.7 min (4 steps) on 16 vCPUs (Intel Xeon), summing to 7.5 min."]}}